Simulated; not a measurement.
{"formula": "YPtAg2", "space_group": "I4/mmm", "property": "Bader charges", "method": {"name": "r²SCAN, with Bader's analysis of the density", "program": "our DFT code", "known_error": "In our tests on over 100 crystals, our DFT code's and VASP's mean charges of an element differed by 0.01 e in the median, and by about 0.3 e at most, in perchlorates, where our DFT code's match a calculation with all the electrons."}, "notes": ["A Bader charge is not an oxidation state: in a salt it's usually smaller, and in an alloy it also counts how the atoms share the space.", "Our own script averages the atoms' charges, and gives any maximum of the density on a bond between two like atoms of a non-metal or metalloid to those atoms.", "Electrons between the atoms, as in an electride, count as an atom's unless the density has a maximum there.", "The values leave out spin–orbit coupling."], "structure": {"cell": {"a": 4.05, "c": 9.191}, "sites": [["Y", "2a", 0, 0, 0], ["Pt", "2b", 0, 0, 0.5], ["Ag", "4d", 0, 0.5, 0.25]], "relaxed_in": "r²SCAN", "starting_structure": "a calculated one from the Alexandria database"}, "values": {"mean_charges_e": {"Y": 1.75, "Pt": -1.22, "Ag": -0.26}, "mean_basin_volumes_Å3": {"Y": 13.8, "Pt": 23.9, "Ag": 18.8}}, "ground_state": {"method": "r²SCAN", "program": "our DFT code", "energy_above_hull_meV_per_atom": 85, "magnetic_order": "none"}, "run_times": {"this_property": ["Our DFT code, r²SCAN single point with Bader charges (4 atoms, 3,200 k-points): 24 s on 4 vCPUs (AMD EPYC)."]}}